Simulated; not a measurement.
{"formula": "Na2Mg2WO6", "space_group": "C2/m", "property": "Bader charges", "method": {"name": "r²SCAN, with Bader's analysis of the density", "program": "our DFT code", "known_error": "In our tests on over 100 crystals, our DFT code's and VASP's mean charges of an element differed by 0.01 e in the median, and by about 0.3 e at most, in perchlorates, where our DFT code's match a calculation with all the electrons."}, "notes": ["A Bader charge is not an oxidation state: in a salt it's usually smaller, and in an alloy it also counts how the atoms share the space.", "Our own script averages the atoms' charges, and gives any maximum of the density on a bond between two like atoms of a non-metal or metalloid to those atoms.", "The values leave out spin–orbit coupling.", "The remaining notes are on the crystal's structure and ground state.", "In a wide-gap oxide of Ti, V, Nb, Ta, Mo or W, the gap in r²SCAN is typically 0 to 15% below the measured edge of absorption, by our tests."], "structure": {"cell": {"a": 5.29, "b": 8.944, "c": 5.755, "beta": 109.2}, "sites": [["Na", "4g", 0, 0.1751, 0], ["Mg", "4h", 0, 0.3362, 0.5], ["W", "2c", 0, 0, 0.5], ["O", "4i", 0.2376, 0, 0.3081], ["O", "8j", 0.2191, 0.1577, 0.6948]], "relaxed_in": "r²SCAN", "starting_structure": "a calculated one from the Alexandria database"}, "values": {"mean_charges_e": {"Na": 0.88, "Mg": 1.76, "W": 3.13, "O": -1.4}, "mean_basin_volumes_Å3": {"Na": 8.2, "Mg": 4.6, "W": 8.5, "O": 15.7}}, "ground_state": {"method": "r²SCAN", "program": "our DFT code", "energy_above_hull_meV_per_atom": 74, "magnetic_order": "none"}, "run_times": {"this_property": ["Our DFT code, r²SCAN single point with Bader charges (11 atoms, 294 k-points): 24 s on 4 vCPUs (Intel Xeon)."]}}